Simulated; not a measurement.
{"formula": "BaHf(PO4)2", "space_group": "C2/m", "property": "vacancy", "of": {"defect": "P vacancy", "charge": 0}, "method": {"name": "r²SCAN supercell, relaxed in a fixed cell", "program": "dft", "known_error": "In 25 pure metals the vacancy's energy was 0.3 eV from the measured one on average and up to 1.1 eV off, and five vacancies other than O's in compounds with a gap were 0.2 to 1.1 eV too low; no alloy or metallic compound was checked, and of magnetic compounds only two oxides, whose O vacancies were 0.3 and 0.9 eV too high."}, "notes": ["It is in a supercell of 96 atoms that repeats every 11.3 Å.", "In the compound the chemical potential of P is at most its element's, and wherever it is lower, the vacancy costs less by as much.", "Only the neutral defect was calculated, though in a crystal with a gap a charged one may cost less.", "The values leave out spin–orbit coupling.", "The remaining notes are on the crystal's structure and ground state.", "The gap in r²SCAN is typically 20 to 30% too narrow, by our tests."], "structure": {"cell": {"a": 8.546, "b": 5.313, "c": 7.892, "beta": 93.46}, "sites": [["Ba", "2a", 0, 0, 0], ["Hf", "2c", 0, 0, 0.5], ["P", "4i", 0.3636, 0, 0.719], ["O", "4i", 0.2282, 0, 0.5828], ["O", "4i", 0.313, 0, 0.8991], ["O", "8j", 0.0349, 0.2637, 0.3111]], "relaxed_in": "r²SCAN", "starting_structure": "a calculated one from the Materials Project"}, "values": {"formation_energy_with_its_atom_put_in_its_element_eV": 12.66, "the_same_with_no_atom_moved_eV": 17.32, "element_as": "black P (space group Cmce; measured enthalpies usually start from red P or else from white P, which lies higher)", "change_of_net_moment_muB": 1.0}, "ground_state": {"method": "r²SCAN", "program": "dft", "energy_above_hull_meV_per_atom": 0, "magnetic_order": "none"}, "notes_on_the_results": {"notes": ["Relaxing moves the nearest atoms: 4 O by between 0.47 Å inwards and 0.18 Å outwards. That counts only the distance from the site, and the whole move is up to 1.72 Å. The distances that shorten by 0.4 Å or more, to under 3.6 Å, are 2 O–O from 2.53 to 1.34 Å, 1 Hf–O from 4.01 to 3.05 Å, 1 Hf–O from 4.49 to 3.16 Å, 1 O–O from 3.60 to 2.77 Å and 1 O–O from 4.63 to 2.93 Å.", "The crystal's gap in r²SCAN is 5.62 eV, and the vacancy leaves 6.0 electrons in it, about 0.8 eV above the valence band, and 1.0 empty states in it, about 2.1 eV above the valence band, and 1.0 empty states in it, about 5.2 eV above the valence band. Further empty levels lie down to about 0.3 eV under the conduction band, and further filled levels lie up to about 0.3 eV above the valence band.", "A learned potential (PET-OMat) gave DFT its first guess. It also pushed the atoms around this vacancy to look for other minima, and the lowest that it reached in that way led DFT to the form that counts. Such a search can miss a still lower one. Nine further starting structures for DFT had a new bond or two between the vacancy's anions, or one anion moved into the empty site. Those gave no clearly lower form. Also relaxed: the same site from a starting structure with an anion in the empty site, 0.22 eV higher (its largest move is O's 1.48 Å, its shortest new contact is O–O at 1.33 Å and its highest filled level lies about 0.4 eV above the valence band); the same site from a starting structure with bonded anions, 0.25 eV higher (its largest move is O's 1.25 Å, its shortest new contact is O–O at 1.32 Å and its highest filled level lies about 1.5 eV above the valence band); the same site from a starting structure with an anion in the empty site, 0.38 eV higher (its largest move is O's 1.21 Å, its shortest new contact is O–O at 1.30 Å and its highest filled level lies about 0.4 eV above the valence band); the same site from a starting structure with bonded anions, 0.42 eV higher; the same site from a starting structure with bonded anions, 0.66 eV higher; the same site from the undistorted crystal, 0.78 eV higher; the same site from its first guess, 0.89 eV higher."]}, "run_times": {"this_property": ["The learned potential PET-OMat, relaxations of a supercell with a vacancy (95 atoms, 1 defect position): 3.3 min on 16 vCPUs (AMD EPYC).", "r²SCAN relaxation in a fixed cell, 25 runs (6 k-points): from 43 s (96 atoms, 6 steps) to 3.9 min (95 atoms, spin-polarised, 18 steps) on 16 vCPUs (AMD EPYC), summing to 44 min.", "r²SCAN single point, 27 runs: from 40 s (95 atoms, 6 k-points, spin-polarised) to 1.7 min (95 atoms, 12 k-points, spin-polarised) on 16 vCPUs, summing to 26 min.", "r²SCAN single point, 2 runs (12 atoms): 10 s (48 k-points) and 14 s (96 k-points) on 4 vCPUs (AMD EPYC).", "Together these used 20 vCPU-hours.", "Its runs, timed or not, include those on the perfect crystal, but not any shared ones behind its element's energy."]}}